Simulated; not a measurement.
{"formula": "CaH2P2O7", "space_group": "C2/c", "property": "surface energy and band edges", "of": {"face": "(1 1 2)", "termination": "H, with O at 0.50 Å, O at 1.07 Å, O at 1.66 Å and H at 1.97 Å beneath it as cut"}, "method": {"name": "r²SCAN on a slab, with HSE06 for the band edges that are marked so", "program": "dft", "known_error": "In our tests on ten faces, ionisation energies were on average 0.4 eV off in HSE06 and 0.8 in r²SCAN, and up to 1.1 and 1.7 too low (MgO), and seven faces' affinities 0.3 and 0.4 eV off on average, and up to 0.9 and 1.2; the surface energy is untested."}, "notes": ["The band edges are the crystal's own, and leave out the face's states in the gap.", "The cut isn't flat, but goes round some atoms.", "The cut breaks 7.0 Ca–O (2.24 to 2.45 Å) bonds per nm², besides 2.3 H···O (1.57 Å) hydrogen bonds, for the two new faces together.", "The slab is bare and stoichiometric. A learned potential (PET-OMat) chose its cut and starting positions, from which r²SCAN relaxed it, with its middle held. A reconstruction may have been missed.", "The remaining notes are on the crystal's structure and ground state.", "The gap in r²SCAN is typically 20 to 30% too narrow, by our tests."], "caution": "Some of these results are doubtful; see the notes after them.", "structure": {"cell": {"a": 7.355, "b": 8.094, "c": 9.81, "beta": 100.97}, "sites": [["Ca", "4a", 0, 0, 0], ["H", "8f", 0.2138, 0.293, 0.1509], ["P", "8f", 0.1643, 0.3849, 0.6907], ["O", "4e", 0, 0.5252, 0.25], ["O", "8f", 0.0918, 0.24, 0.6049], ["O", "8f", 0.1949, 0.1728, 0.174], ["O", "8f", 0.2433, 0.0206, 0.8755]], "relaxed_in": "r²SCAN", "starting_structure": "a calculated one from the Materials Project", "slab": {"atoms": 144, "thickness_A": 20.2, "surface_cell": {"a": 5.47, "b": 15.6, "gamma": 90.8}}}, "values": {"surface_energy_J_per_m2": 0.46, "ionisation_energy_eV": 8.11, "electron_affinity_eV": 1.58, "ionisation_energy_hse06_eV": 8.97, "electron_affinity_hse06_eV": 1.27, "gap_at_face_eV": 5.99, "filled_surface_states_above_valence_top_eV": 0.39, "empty_surface_states_below_conduction_bottom_eV": 0.15, "tensile_surface_stress_averaged_over_directions_N_per_m": 0.3, "outer_atoms_move_out_from_slab_middle_A": {"H": -0.32}}, "ground_state": {"method": "r²SCAN", "program": "dft", "energy_above_hull_meV_per_atom": 0, "magnetic_order": "none"}, "notes_on_the_results": {"notes": ["The gap is wider than any in our tests, so the band edges may be off by more than in those."]}, "run_times": {"this_property": ["The learned potential PET-OMat, first guess at the structure, which DFT may not use (24 atoms): 8 s on 4 vCPUs (AMD EPYC).", "The learned potential PET-OMat, screening and relaxations of candidate slabs, 3 runs (at most 128 atoms): from 3.1 min (1 face) to 13 min (12 faces) on 16 vCPUs (AMD EPYC), summing to 20 min.", "r²SCAN relaxation in a fixed cell, 5 runs (6 k-points, cell with vacuum): from 30 s (72 atoms, 8 steps) to 76 s (144 atoms, 7 steps) on 16 vCPUs (AMD EPYC), summing to 4.4 min.", "r²SCAN single point, 8 runs: from 9 s (48 atoms, 3×3×3 k-mesh) to 72 s (144 atoms, 8 k-points, cell with vacuum) on 16 vCPUs (AMD EPYC), summing to 4.1 min.", "r²SCAN single point, 2 runs (24 atoms): 12 s (54 k-points) and 17 s (64 k-points) on 4 vCPUs (AMD EPYC).", "r²SCAN single point with band energies, 2 runs (cell with vacuum): 1.7 min (120 atoms, 9 k-points, bands at 17 k-points) and 2.7 min (144 atoms, 8 k-points, bands at 22 k-points) on 16 vCPUs (AMD EPYC).", "r²SCAN single point with band energies, 2 runs (24 atoms, bands at 1 k-point): 6 s (18 k-points) and 10 s (30 k-points) on 4 vCPUs (AMD EPYC).", "HSE06 single point with band energies (24 atoms, 18 k-points, bands at 1 k-point): 10 s on 16 vCPUs (AMD EPYC).", "HSE06 single point, 2 runs (cell with vacuum): 73 s (72 atoms, 4 k-points) and 1.7 min (96 atoms, 3 k-points) on 16 vCPUs (AMD EPYC).", "Together these used 9.6 vCPU-hours.", "These runs were for 3 cuts of its faces together."]}}